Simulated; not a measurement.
{"formula": "Cu2MnSnS4", "space_group": "I-42m", "property": "altermagnetism and spin splitting", "method": {"name": "r²SCAN", "program": "dft", "known_error": "Its classing of a given order agreed with a second analysis for all 137 antiferromagnets in our tests, so it is as sure as the calculated order and structure."}, "notes": ["These values belong to the calculated collinear order, which may well not be the real one, and another order would have others.", "In the calculated order, spins are opposed in half of the Mn–Mn pairs at 5.48 Å and in half at 6.65 Å. The real crystal's pattern can be another.", "The values leave out spin–orbit coupling.", "The remaining notes are on the crystal's structure and ground state.", "r²SCAN can choose the wrong magnetic order, or give one to a crystal that really has none."], "caution": "The crystal's structure or ground state is in some doubt; see the notes after the results.", "structure": {"cell": {"a": 5.484, "c": 10.808}, "sites": [["Cu", "4d", 0, 0.5, 0.25], ["Mn", "2a", 0, 0, 0], ["Sn", "2b", 0, 0, 0.5], ["S", "8i", 0.2481, 0.2481, 0.1349]], "relaxed_in": "r²SCAN", "starting_structure": "a calculated one from the Materials Project"}, "values": {"is_altermagnet": false, "largest_spin_moment_within_a_sphere_μB": 4.15}, "measured": ["Measured: ordered moment 4.28 μB (single crystal, for Mn, 2 K, single-crystal neutron diffraction).", "Measured: ordered moment 4.28 μB (for Mn, at 2 K, by neutron diffraction, on a single crystal)."], "ground_state": {"method": "r²SCAN", "program": "dft", "energy_above_hull_meV_per_atom": 7, "magnetic_order": "antiferromagnetic"}, "notes_on_the_results": {"notes": ["It isn't an altermagnet, since a translation takes one spin's atoms to the other's, which makes the two spins' bands the same at every k-point. None of the orders that were searched is one.", "The remaining notes are on the crystal's structure and ground state.", "Without a U, the gap in r²SCAN of a compound with moments on an open d shell can be several times too narrow."]}}